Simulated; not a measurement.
{"formula": "Y4Ru2Pt", "space_group": "R-3m", "property": "electric field gradients and quadrupole couplings", "method": {"name": "r²SCAN", "program": "dft", "known_error": "These runs use's own PAW data, which differ from the ground state's."}, "notes": ["The gradients are for atoms at rest. Vzz is the tensor's principal value of largest size. A coupling is the size of eQVzz/h, for the isotope's tabulated quadrupole moment Q (Stone, IAEA, INDC(NDS)-0833, 2021). A site's number counts its element's sites in the structure's order.", "Spin–orbit coupling is left out, which can move the gradients at and beside Pt. In our tests it moved some heavy elements' by next to nothing, and Bi's in Bi₂Se₃ by over half.", "We haven't compared a gradient at Pt with measurement, so the known error doesn't cover it."], "caution": "Some of these results are doubtful; see the notes after them.", "values": {"sites": {"Y1": {"Vzz_1e21_V_per_m2": -4.78, "asymmetry": 0.0}, "Y2": {"Vzz_1e21_V_per_m2": 3.89, "asymmetry": 0.0}, "Ru": {"Vzz_1e21_V_per_m2": -0.26, "asymmetry": 0.0, "isotope": "101Ru", "quadrupole_coupling_size_MHz": 2.91, "highest_NQR_line_MHz": 0.874}, "Pt": {"Vzz_1e21_V_per_m2": 0.99, "asymmetry": 0.0, "Vzz_axis": "along c (towards a neighbouring Y)"}}}, "structure": {"cell": {"a": 4.815, "c": 23.501}, "sites": [["Y", "6c", 0, 0, 0.1271], ["Y", "6c", 0, 0, 0.3778], ["Ru", "6c", 0, 0, 0.2517], ["Pt", "3a", 0, 0, 0]], "relaxed_in": "r²SCAN", "starting_structure": "a calculated one from the Alexandria database"}, "ground_state": {"method": "r²SCAN", "program": "dft", "energy_above_hull_meV_per_atom": 67, "magnetic_order": "none"}, "notes_on_the_results": {"notes": ["By Löwdin's projections in the DFT code, Pt's d orbitals hold 9.02 electrons, and dxy + dx²−y² − (dxz + dyz)/2 − dz² is 0.00, with z along the axis of Vzz. These counts move charge from anions to cations, so they compare only between sites with like neighbours, and to about 0.03 electron. A positive imbalance makes Vzz more positive, but uneven p orbitals, which aren't counted, often outweigh it.", "The gradient at Pt is what is left of large parts that cancel.", "At Y1, Y2 and Ru, a coarser mesh of k-points may change the gradient by up to a quarter, or by 0.04 × 10²¹ V/m² where it is small."]}, "run_times": {"this_property": ["r²SCAN single point with electric field gradients (7 atoms, 2,916 k-points): 58 s on 4 vCPUs (Intel Xeon).", "r²SCAN single point with electric field gradients on a coarser k-mesh as a check (7 atoms, 1,323 k-points): 40 s on 4 vCPUs (Intel Xeon).", "r²SCAN single point (7 atoms, 500 k-points): 25 s on 4 vCPUs (Intel Xeon).", "Together these used 8.2 vCPU-minutes."]}}